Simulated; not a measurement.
{"formula": "GaMoO4", "space_group": "I4_1md", "property": "electric field gradients and quadrupole couplings", "method": {"name": "r²SCAN+U (U = 2.7 eV on Mo)", "program": "dft", "known_error": "In our tests on 74 crystals, none a known magnet or with a U, 83 quadrupole couplings lay typically 10% from the measured ones, but small ones can be far off, and in four salts with nearly degenerate d orbitals Fe's Mössbauer splittings were mostly 1.6 to 3 times too large."}, "notes": ["The gradients are for atoms at rest. Vzz is the tensor's principal value of largest size. A coupling is the size of eQVzz/h, for the isotope's tabulated quadrupole moment Q (Stone, IAEA, INDC(NDS)-0833, 2021). A site's number counts its element's sites in the structure's order.", "The gradients are those of the magnetic state, whose order, uneven filling of the orbitals or slight distortion can give a site a gradient or an asymmetry that the structure's symmetry forbids. Where it makes a site's atoms differ, the largest is given. An NQR line leaves out the hyperfine field of that order, which would split it.", "The remaining notes are on the crystal's structure and ground state.", "The gap in r²SCAN+U may be too narrow, but a U on Mo or W can also open a gap in a crystal that is really a metal.", "r²SCAN+U can choose the wrong magnetic order, or give one to a crystal that really has none.", "A U can give moments to a compound with one d electron that really has none, as it does the metal SrVO₃, and VO₂, whose ions really pair."], "caution": "Some of these results are doubtful; see the notes after them.", "structure": {"cell": {"a": 6.411, "c": 6.196}, "sites": [["Ga", "4a", 0, 0, 0], ["Mo", "4a", 0, 0, 0.4819], ["O", "8b", 0, 0.1938, 0.2479], ["O", "8b", 0, 0.206, 0.7631]], "relaxed_in": "r²SCAN+U (U = 2.7 eV on Mo)", "starting_structure": "a calculated one from the Alexandria database"}, "values": {"sites": {"Ga": {"Vzz_1e21_V_per_m2": 2.07, "asymmetry": 0.06, "Vzz_axis": "at right angles to c", "isotope": "69Ga", "quadrupole_coupling_size_MHz": 8.57, "highest_NQR_line_MHz": 4.29}, "Mo": {"Vzz_1e21_V_per_m2": 5.81, "asymmetry": 0.32, "isotope": "95Mo", "quadrupole_coupling_size_MHz": 3.09, "highest_NQR_line_MHz": 0.909}, "O1": {"Vzz_1e21_V_per_m2": -4.2, "asymmetry": 0.85, "isotope": "17O", "quadrupole_coupling_size_MHz": 2.6, "highest_NQR_line_MHz": 0.704}, "O2": {"Vzz_1e21_V_per_m2": -3.62, "asymmetry": 0.22, "isotope": "17O", "quadrupole_coupling_size_MHz": 2.24, "highest_NQR_line_MHz": 0.665}}}, "ground_state": {"method": "r²SCAN+U", "program": "dft", "energy_above_hull_meV_per_atom": 20, "magnetic_order": "antiferromagnetic"}, "notes_on_the_results": {"notes": ["Among the atoms of Ga, Vzz lies along 2 different directions.", "By Löwdin's projections, Ga's p orbital along the axis of Vzz holds 0.41 electrons, and the two across it 0.44 each on average. These counts move charge from anions to cations, so they compare only between sites with like neighbours, and to about 0.03 electron. In our tests an imbalance of under 0.2 electron followed the gradient poorly.", "Where the asymmetry is near 1, Vzz's sign and axis say little.", "The remaining notes are on the crystal's structure and ground state.", "The electrons with a U may settle in several states, and this is the lowest that a search found in this cell."]}, "run_times": {"this_property": ["r²SCAN+U single point with electric field gradients (12 atoms, 7×7×7 k-mesh, spin-polarised): 51 s on 4 vCPUs (AMD EPYC).", "r²SCAN+U single point (12 atoms, 7×7×7 k-mesh, spin-polarised): 50 s on 4 vCPUs (AMD EPYC).", "Together these used 6.7 vCPU-minutes."]}}